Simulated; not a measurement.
{"series": "On α-AlF₃(01-12) at its sixfold site, a reagent hands one NMe₂ to one Al atom, and leaves with one of the surface's halogen atoms", "what_changes": "the reagent", "about": "These values are gathered from the members' own records, and the series may have further members that aren't given here. A pair of members is compared in the methods that have both. The methods disagree on it if two put it in opposite orders, each by more than any stated margin, and it's otherwise too close to tell if one is within that margin. Signs are counted likewise. A percentage is null where the mean size is within the margin. Agreement between methods doesn't show that they're right.", "quantities": [{"quantity": "the adsorption energy, in eV", "methods_and_checks": ["A model of a step in thermal atomic layer etching. Materials and reagents are varied systematically, so this pair needn't be a known or workable etch. A star marks what is bound to the surface. Each gas is the one written molecule, though some would condense or form dimers, as those of Al and Ga do strongly. Plane-wave PAW DFT on slabs in the DFT code, with no zero-point terms. A learned potential proposed the structures, r²SCAN+rVV10 converged them, and any other method is a single point on those. This sort missed our check against the temperatures at which chlorosilanes begin to exchange Cl for F on fluoride powders, which tests only an order. Over 14 cases, the path's highest point over the free reagent in r²SCAN+rVV10 put 16 of 22 like pairs (73%) in the measured order, where the mark was 75% and chance gives 50%. No other reagent or sort of surface was tested. Si(CH₃)₄, which doesn't react, lay above SiCl₄ on 5 of the 5 fluorides that have both values, where the mark was 5 of 6. No single step's measured barrier was found. RPBE has no dispersion term, so can put a state that dispersion binds, as it does a large adsorbed molecule, far too high. The methods' agreement is therefore also counted without it. A search with twice the effort and another seed led DFT to a highest saddle or a product over 0.1 eV lower in 8 of 28 repeated cases (by up to 1.19 eV), and to another sort of outcome in 3. On bare oxides alone, it found a lower one in 4 of 7. "], "members": [{"member": "Ga(NMe₂)₃", "note": "F* + Ga(NMe₂)₃ → NMe₂* + GaF(NMe₂)₂. NMe₂ is dimethylamide. The gas is bound as an adduct, by its Ga to the surface's F. Its own record lists a doubt.", "r²SCAN+rVV10": -3.5, "HSE06-D3(BJ)": -3.15, "rev-vdW-DF2": -2.86, "RPBE": -0.48, "ωB97M-V": -3.46}, {"member": "Si(CH₃)₃(NMe₂)", "note": "F* + Si(CH₃)₃(NMe₂) → NMe₂* + SiF(CH₃)₃. NMe₂ is dimethylamide. Its own record lists a doubt.", "r²SCAN+rVV10": -1.56, "HSE06-D3(BJ)": -1.34, "rev-vdW-DF2": -1.19, "RPBE": 0.55, "ωB97M-V": -1.56}], "agreement": {"margin": 0.03, "all methods but RPBE": {"on_each_member's_sign": {"agree": 2, "disagree": 0}, "on_each_pair's_order": {"agree": 1, "disagree": 0}}, "all methods": {"on_each_member's_sign": {"agree": 1, "disagree": 1}, "on_each_pair's_order": {"agree": 1, "disagree": 0}}, "HSE06-D3(BJ) against r²SCAN+rVV10": {"on_each_member's_sign": {"agree": 2, "disagree": 0}, "on_each_pair's_order": {"agree": 1, "disagree": 0}, "mean_difference": 0.285, "mean_absolute_difference_as_percent_of_the_mean_size": 11.3, "mean_absolute_difference_in_changes_between_members_as_percent_of_their_mean_size": 6.7}, "rev-vdW-DF2 against r²SCAN+rVV10": {"on_each_member's_sign": {"agree": 2, "disagree": 0}, "on_each_pair's_order": {"agree": 1, "disagree": 0}, "mean_difference": 0.505, "mean_absolute_difference_as_percent_of_the_mean_size": 20.0, "mean_absolute_difference_in_changes_between_members_as_percent_of_their_mean_size": 13.9}, "ωB97M-V against r²SCAN+rVV10": {"on_each_member's_sign": {"agree": 2, "disagree": 0}, "on_each_pair's_order": {"agree": 1, "disagree": 0}, "mean_difference": 0.02, "mean_absolute_difference_as_percent_of_the_mean_size": 0.8, "mean_absolute_difference_in_changes_between_members_as_percent_of_their_mean_size": 2.1}, "RPBE against r²SCAN+rVV10": {"on_each_member's_sign": {"agree": 1, "disagree": 1}, "on_each_pair's_order": {"agree": 1, "disagree": 0}, "mean_difference": 2.57, "mean_absolute_difference_as_percent_of_the_mean_size": 101.4, "mean_absolute_difference_in_changes_between_members_as_percent_of_their_mean_size": 46.9}}}, {"quantity": "the reaction energy, in eV", "methods_and_checks": ["A model of a step in thermal atomic layer etching. Materials and reagents are varied systematically, so this pair needn't be a known or workable etch. A star marks what is bound to the surface. Each gas is the one written molecule, though some would condense or form dimers, as those of Al and Ga do strongly. Plane-wave PAW DFT on slabs in the DFT code, with no zero-point terms. A learned potential proposed the structures, r²SCAN+rVV10 converged them, and any other method is a single point on those. This sort missed our check against the temperatures at which chlorosilanes begin to exchange Cl for F on fluoride powders, which tests only an order. Over 14 cases, the path's highest point over the free reagent in r²SCAN+rVV10 put 16 of 22 like pairs (73%) in the measured order, where the mark was 75% and chance gives 50%. No other reagent or sort of surface was tested. Si(CH₃)₄, which doesn't react, lay above SiCl₄ on 5 of the 5 fluorides that have both values, where the mark was 5 of 6. No single step's measured barrier was found. RPBE has no dispersion term, so can put a state that dispersion binds, as it does a large adsorbed molecule, far too high. The methods' agreement is therefore also counted without it. A search with twice the effort and another seed led DFT to a highest saddle or a product over 0.1 eV lower in 8 of 28 repeated cases (by up to 1.19 eV), and to another sort of outcome in 3. On bare oxides alone, it found a lower one in 4 of 7. "], "members": [{"member": "Ga(NMe₂)₃", "note": "F* + Ga(NMe₂)₃ → NMe₂* + GaF(NMe₂)₂. NMe₂ is dimethylamide. The surface after is in the lowest form that was found with the ligand on that atom, and not the path's own. Its own record lists a doubt.", "r²SCAN+rVV10": 0.37, "rev-vdW-DF2": 0.41, "RPBE": 0.81, "HSE06-D3(BJ)": 0.45, "ωB97M-V": 0.43}, {"member": "Si(CH₃)₃(NMe₂)", "note": "F* + Si(CH₃)₃(NMe₂) → NMe₂* + SiF(CH₃)₃. NMe₂ is dimethylamide. The surface after is in the lowest form that was found with the ligand on that atom, and not the path's own. Its own record lists a doubt.", "r²SCAN+rVV10": 0.0, "rev-vdW-DF2": 0.08, "RPBE": 0.52, "HSE06-D3(BJ)": 0.11, "ωB97M-V": 0.08}], "agreement": {"margin": 0.03, "all methods but RPBE": {"on_each_member's_sign": {"agree": 1, "disagree": 0, "too_close_to_tell": 1}, "on_each_pair's_order": {"agree": 1, "disagree": 0}}, "all methods": {"on_each_member's_sign": {"agree": 1, "disagree": 0, "too_close_to_tell": 1}, "on_each_pair's_order": {"agree": 1, "disagree": 0}}, "rev-vdW-DF2 against r²SCAN+rVV10": {"on_each_member's_sign": {"agree": 1, "disagree": 0, "too_close_to_tell": 1}, "on_each_pair's_order": {"agree": 1, "disagree": 0}, "mean_difference": 0.06, "mean_absolute_difference_as_percent_of_the_mean_size": 32.4, "mean_absolute_difference_in_changes_between_members_as_percent_of_their_mean_size": 10.8}, "HSE06-D3(BJ) against r²SCAN+rVV10": {"on_each_member's_sign": {"agree": 1, "disagree": 0, "too_close_to_tell": 1}, "on_each_pair's_order": {"agree": 1, "disagree": 0}, "mean_difference": 0.095, "mean_absolute_difference_as_percent_of_the_mean_size": 51.4, "mean_absolute_difference_in_changes_between_members_as_percent_of_their_mean_size": 8.1}, "ωB97M-V against r²SCAN+rVV10": {"on_each_member's_sign": {"agree": 1, "disagree": 0, "too_close_to_tell": 1}, "on_each_pair's_order": {"agree": 1, "disagree": 0}, "mean_difference": 0.07, "mean_absolute_difference_as_percent_of_the_mean_size": 37.8, "mean_absolute_difference_in_changes_between_members_as_percent_of_their_mean_size": 5.4}, "RPBE against r²SCAN+rVV10": {"on_each_member's_sign": {"agree": 1, "disagree": 0, "too_close_to_tell": 1}, "on_each_pair's_order": {"agree": 1, "disagree": 0}, "mean_difference": 0.48, "mean_absolute_difference_as_percent_of_the_mean_size": 259.5, "mean_absolute_difference_in_changes_between_members_as_percent_of_their_mean_size": 21.6}}}]}